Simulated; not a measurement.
{"formula": "AcGaZrO5", "space_group": "C2/c", "property": "electric field gradients and quadrupole couplings", "method": {"name": "r²SCAN", "program": "dft", "known_error": "In our tests on 74 crystals, 83 quadrupole couplings of various elements lay typically 10% from the measured ones, and within 25% four times in five, though small ones can be far off."}, "notes": ["The gradients are for atoms at rest. Vzz is the tensor's principal value of largest size. A coupling is the size of eQVzz/h, for the isotope's tabulated quadrupole moment Q (Stone, IAEA, INDC(NDS)-0833, 2021). A site's number counts its element's sites in the structure's order.", "We haven't compared a gradient at Ac with measurement, so the known error doesn't cover it.", "The values leave out spin–orbit coupling.", "The remaining notes are on the crystal's structure and ground state.", "The gap in r²SCAN is typically 20 to 30% too narrow, by our tests."], "values": {"sites": {"Ga": {"Vzz_1e21_V_per_m2": 3.12, "asymmetry": 0.23, "Vzz_axis": "at 63° to its shortest bond (to O)", "isotope": "69Ga", "quadrupole_coupling_size_MHz": 12.9, "highest_NQR_line_MHz": 6.5}, "Ac": {"Vzz_1e21_V_per_m2": 59.8, "asymmetry": 0.23}, "Zr": {"Vzz_1e21_V_per_m2": -12.3, "asymmetry": 0.3, "isotope": "91Zr", "quadrupole_coupling_size_MHz": 52.3, "highest_NQR_line_MHz": 15.4}, "O1": {"Vzz_1e21_V_per_m2": -1.28, "asymmetry": 0.43, "isotope": "17O", "quadrupole_coupling_size_MHz": 0.795, "highest_NQR_line_MHz": 0.23}, "O2": {"Vzz_1e21_V_per_m2": 5.3, "asymmetry": 0.17, "isotope": "17O", "quadrupole_coupling_size_MHz": 3.28, "highest_NQR_line_MHz": 0.979}, "O3": {"Vzz_1e21_V_per_m2": 5.22, "asymmetry": 0.16, "isotope": "17O", "quadrupole_coupling_size_MHz": 3.23, "highest_NQR_line_MHz": 0.965}}}, "structure": {"cell": {"a": 6.951, "b": 9.544, "c": 7.52, "beta": 111.51}, "sites": [["Ga", "4e", 0, 0.3174, 0.25], ["Ac", "4e", 0, 0.6657, 0.25], ["Zr", "4a", 0, 0, 0], ["O", "4e", 0, 0.9215, 0.25], ["O", "8f", 0.1053, 0.2056, 0.1065], ["O", "8f", 0.1848, 0.4395, 0.4214]], "relaxed_in": "r²SCAN", "starting_structure": "a calculated one from the Alexandria database"}, "ground_state": {"method": "r²SCAN", "program": "dft", "energy_above_hull_meV_per_atom": 20, "magnetic_order": "none"}, "notes_on_the_results": {"notes": ["By Löwdin's projections, Ga's p orbital along the axis of Vzz holds 0.42 electrons, and the two across it 0.45 each on average. These counts move charge from anions to cations, so they compare only between sites with like neighbours, and to about 0.03 electron. In our tests an imbalance of under 0.2 electron followed the gradient poorly."]}, "run_times": {"this_property": ["r²SCAN single point with electric field gradients (16 atoms, 180 k-points): 11 s on 16 vCPUs (Intel Xeon).", "r²SCAN single point (16 atoms, 180 k-points): 7 s on 16 vCPUs (AMD EPYC).", "Together these used 4.8 vCPU-minutes."]}}